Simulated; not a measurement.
{"material": "amorphous SiO₂/largely crystalline HfO₂ with an oxide layer of 75% Tc and 25% Nb", "family": "dipole layers between amorphous silica and largely crystalline hafnia", "design": {"dopant": "Nb", "codopant": "Tc", "share": 75}, "added_cations_1e14_per_cm2": {"Nb": 1.81, "Tc": 5.44}, "method": "Learned potentials made this structure. NEP89 quenched the two films, and PET-MAD relaxed them, and then, with every mass set to 25 u, melted the middle of the stack at 5000 K, held it at 3200 K for 4.5 ps, cooled it to 1400 K in 9 ps and then to 100 K, and relaxed it. r²SCAN at 500 eV (PAW, Γ point, dipole correction) then relaxed it for up to 12 steps, towards 0.12 eV/Å. Atoms tagged 0 stayed where the potentials put them, and those tagged 2 moved as one body. The undoped stacks' and crystalline oxides' values were calculated beforehand in the DFT code, with the same PAW files. A threshold shift is the vacuum step of a blank, which is the same stack with a layer of HfO₂, less this stack's. In trials with Tc alone, no chain of bonds joined the silica to the hafnia in 8 of 11 cells. The shift of such a cell is that of two separate faces with the oxide between them, and not of a bonded gate stack.", "check_against_measurements": "This method missed its check: for six elements, differences between mean shifts were 0.32 V off, where 0.25 was allowed and predicting no change gives 0.44. That supports a large change's direction, and not its size. The other quantities are unchecked. No measured shift was compared for Nb. No measured shift was compared for Tc.", "limits": "There is no silicon channel, gate metal or fixed charge, and the layer was put at the interface by hand. The potentials have no explicit long-range electrostatics. PET-MAD's energies favour large dipoles more than r²SCAN's do, so it probably exaggerates differences between layers. The slab's free faces can set its gap. The melt's height is fixed by an assumed volume for each oxide, which the added thickness mostly repeats.", "note": "This is one small glass. Its step scatters from glass to glass by 0.6 to 1.2 V, depending on the layer, so only the mean of many is a prediction. A state's shares are as the DFT code divides it among the atoms, and another division would give other shares.", "zero_of_the_shifts": "The blank only adds HfO₂ to HfO₂, which should shift nothing, yet its vacuum step lies 0.26 ± 0.05 V from that of the stack with no layer, for an unknown cause. So the zero of these shifts is unsure by about that much, and those from the blank were mostly more negative than the measured ones.", "r2SCAN": {"vacuum_step_hafnia_less_silica_eV": -2.24, "slab_gap_eV": 0.797, "highest_filled_state_shares": {"Si": 0.07, "O": 0.93, "Hf": 0.0, "Nb": 0.0, "Tc": 0.0}, "lowest_empty_state_shares": {"Si": 0.0, "O": 0.46, "Hf": 0.04, "Nb": 0.01, "Tc": 0.5}, "threshold_shift_V": -0.065, "largest_force_left_eV_per_angstrom": 0.093, "dopants": {"Nb": {"effective_coordination_number": 4.33, "oxygen_bond_angstrom": 1.872, "share_of_its_oxygens_on_Si": 0.22, "share_of_its_oxygens_on_Hf": 0.67}, "Tc": {"effective_coordination_number": 4.1, "oxygen_bond_angstrom": 1.734, "share_of_its_oxygens_on_Si": 0.0, "share_of_its_oxygens_on_Hf": 0.58}}, "Si_O_Si_bridges": 44, "oxygens_on_one_Si": 7, "O_O_bonds": 0}, "structure_from_the_learned_potentials": {"cell_angstrom": [10.5, 10.5, 32.0], "elements": "Si O Si Si Si O O Si O O Si O O O O O Si O Si O O O O Si O Si Si O O O O Si O O O Si Si Si O O O Si Si Si Si O Si O O O O O O Si O O Si O O O O O O O O O Si O O Si O O Hf Hf O O O O Hf O Hf O O O O O O O Hf O O O O Hf Hf O O O Hf Hf O O Hf Hf O O O Hf O O O O O O O Hf Hf O Hf O O O O O O O O Hf O Hf O Hf Hf O O Hf O Hf O Hf O Hf Hf O O Nb O O O O O Tc O O O O O O O Tc Tc O Tc O Tc O O O O Nb O O Tc O O O O O", "tags": "0001010000011000011101010110001101000011101101101010110000110100111010112122212111221112112122221221222122112211222122111122111212112112212211111111111111111111111111111111111111", "positions_angstrom": [[4.517, 4.554, 6.287], [3.075, 4.313, 6.98], [4.161, 9.939, 6.304], [5.953, 9.189, 12.076], [8.043, 7.101, 6.37], [4.3, 0.631, 10.285], [4.951, 3.144, 5.63], [3.866, 0.668, 8.785], [1.1, 3.578, 8.647], [8.564, 9.489, 8.735], [5.426, 1.963, 6.647], [2.029, 0.471, 11.343], [0.166, 1.844, 12.477], [9.339, 2.092, 8.375], [1.422, 2.11, 6.54], [8.844, 5.83, 5.773], [1.598, 0.598, 7.12], [7.32, 7.93, 18.96], [3.61, 0.774, 11.783], [7.016, 9.735, 10.94], [9.036, 8.365, 6.432], [4.233, 5.087, 11.69], [6.899, 2.22, 7.213], [9.767, 5.858, 13.5], [2.257, 0.732, 8.599], [4.728, 6.414, 10.901], [8.556, 9.597, 10.345], [7.51, 6.721, 7.867], [4.508, 1.939, 8.001], [8.569, 0.456, 6.478], [1.621, 7.064, 8.062], [0.061, 8.16, 11.732], [5.689, 4.797, 7.394], [3.484, 4.022, 13.968], [2.621, 10.382, 6.084], [6.006, 6.187, 8.166], [9.541, 4.578, 6.488], [8.461, 1.982, 6.994], [3.443, 7.092, 10.191], [5.788, 6.03, 9.753], [9.099, 8.225, 11.041], [9.264, 9.726, 7.268], [3.386, 3.836, 12.353], [4.006, 5.059, 15.113], [1.624, 3.633, 7.094], [1.184, 8.17, 10.56], [0.462, 0.409, 11.777], [5.227, 0.574, 5.832], [5.465, 7.555, 11.852], [0.638, 4.596, 6.229], [1.83, 3.887, 11.858], [5.017, 7.252, 7.445], [9.705, 0.23, 10.714], [2.059, 7.405, 9.473], [9.304, 4.631, 8.122], [4.519, 5.859, 5.296], [5.155, 7.275, 5.819], [0.322, 10.137, 7.313], [6.732, 8.932, 13.477], [1.477, 10.395, 15.838], [6.736, 7.377, 5.435], [9.168, 6.162, 17.98], [4.384, 8.617, 5.397], [4.37, 9.854, 7.943], [0.183, 6.772, 12.512], [9.943, 3.568, 10.618], [0.282, 3.4, 12.017], [8.979, 3.137, 5.972], [5.128, 6.006, 14.453], [10.008, 3.449, 9.007], [3.971, 2.382, 11.996], [10.088, 4.32, 13.149], [3.738, 2.872, 25.184], [5.515, 3.228, 21.882], [8.982, 1.461, 24.699], [3.74, 1.499, 26.658], [1.991, 3.989, 24.882], [2.034, 3.209, 21.101], [0.24, 2.875, 25.179], [3.501, 5.546, 21.801], [5.339, 6.769, 22.502], [3.874, 2.942, 23.04], [5.487, 1.461, 24.698], [3.736, 6.759, 26.629], [3.203, 6.24, 19.349], [5.739, 1.687, 18.111], [3.67, 7.815, 23.056], [1.993, 9.246, 24.87], [4.987, 10.178, 21.854], [8.836, 4.114, 21.794], [7.239, 4.32, 26.703], [1.417, 0.372, 21.31], [3.735, 4.317, 26.704], [0.242, 8.129, 25.15], [5.487, 5.467, 26.268], [8.987, 3.986, 24.887], [7.128, 4.398, 18.273], [3.745, 9.555, 26.688], [8.992, 0.205, 26.276], [10.477, 6.968, 19.494], [5.487, 3.987, 24.892], [0.241, 4.32, 26.697], [7.242, 8.126, 25.154], [4.157, 2.995, 17.858], [0.238, 6.759, 26.622], [5.484, 6.714, 24.676], [1.424, 7.714, 20.796], [8.758, 5.811, 22.695], [5.496, 9.244, 24.873], [1.991, 6.719, 24.672], [7.089, 2.558, 23.022], [6.972, 10.328, 22.397], [7.236, 1.501, 26.66], [0.243, 9.557, 26.688], [0.241, 1.5, 26.649], [7.796, 8.666, 21.187], [3.743, 8.127, 25.152], [7.236, 6.76, 26.631], [8.537, 1.193, 22.61], [3.498, 0.166, 22.945], [7.211, 7.27, 16.046], [0.275, 2.408, 22.98], [8.983, 6.716, 24.673], [7.245, 9.556, 26.694], [6.349, 5.099, 22.163], [3.093, 1.361, 18.789], [8.901, 6.833, 21.008], [1.99, 5.467, 26.261], [9.731, 8.873, 19.977], [7.236, 2.873, 25.185], [0.619, 8.28, 23.041], [10.412, 3.329, 21.05], [8.988, 5.467, 26.263], [9.288, 9.774, 22.25], [4.546, 4.306, 16.438], [5.494, 0.205, 26.277], [1.995, 1.463, 24.697], [2.281, 1.714, 22.597], [8.991, 9.244, 24.871], [1.994, 0.205, 26.274], [5.089, 1.425, 21.027], [1.899, 6.64, 22.559], [6.7, 7.081, 14.115], [2.456, 3.87, 18.453], [3.488, 1.824, 16.277], [0.447, 9.331, 21.418], [8.43, 1.537, 18.078], [3.799, 9.528, 20.193], [2.738, 5.995, 15.534], [5.762, 8.239, 21.197], [0.891, 5.236, 20.174], [7.141, 1.434, 19.14], [0.324, 9.501, 12.633], [2.932, 0.79, 13.647], [7.341, 7.545, 22.986], [4.656, 10.1, 12.378], [1.386, 9.674, 18.762], [9.235, 8.914, 17.2], [4.519, 3.834, 19.889], [2.235, 1.24, 15.172], [7.632, 8.446, 17.341], [9.358, 1.624, 20.878], [8.747, 4.431, 17.789], [8.186, 6.125, 13.333], [2.843, 4.745, 19.998], [1.079, 2.437, 15.003], [8.678, 3.858, 16.213], [0.568, 4.521, 16.916], [7.105, 2.755, 20.231], [1.024, 6.083, 16.329], [7.174, 10.34, 19.844], [6.714, 9.82, 17.058], [3.009, 10.125, 18.765], [0.26, 5.56, 22.818], [1.06, 7.196, 17.822], [3.764, 9.491, 17.404], [9.672, 3.569, 18.994], [10.203, 6.361, 14.978]]}, "structure_after_r2SCAN": {"cell_angstrom": [10.5, 10.5, 32.0], "elements": "Si O Si Si Si O O Si O O Si O O O O O Si O Si O O O O Si O Si Si O O O O Si O O O Si Si Si O O O Si Si Si Si O Si O O O O O O Si O O Si O O O O O O O O O Si O O Si O O Hf Hf O O O O Hf O Hf O O O O O O O Hf O O O O Hf Hf O O O Hf Hf O O Hf Hf O O O Hf O O O O O O O Hf Hf O Hf O O O O O O O O Hf O Hf O Hf Hf O O Hf O Hf O Hf O Hf Hf O O Nb O O O O O Tc O O O O O O O Tc Tc O Tc O Tc O O O O Nb O O Tc O O O O O", "tags": "0001010000011000011101010110001101000011101101101010110000110100111010112122212111221112112122221221222122112211222122111122111212112112212211111111111111111111111111111111111111", "positions_angstrom": [[4.517, 4.554, 6.287], [3.075, 4.313, 6.98], [4.161, 9.939, 6.304], [6.002, 9.151, 12.12], [8.043, 7.101, 6.37], [4.327, 0.617, 10.276], [4.951, 3.144, 5.63], [3.866, 0.668, 8.785], [1.1, 3.578, 8.647], [8.564, 9.489, 8.735], [5.426, 1.963, 6.647], [2.063, 0.362, 11.383], [0.218, 1.793, 12.461], [9.339, 2.092, 8.375], [1.422, 2.11, 6.54], [8.844, 5.83, 5.773], [1.598, 0.598, 7.12], [7.331, 7.834, 18.921], [3.638, 0.698, 11.762], [7.032, 9.698, 10.964], [9.036, 8.365, 6.432], [4.298, 4.993, 11.732], [6.899, 2.22, 7.213], [9.734, 5.773, 13.533], [2.257, 0.732, 8.599], [4.774, 6.352, 10.98], [8.568, 9.563, 10.346], [7.51, 6.721, 7.867], [4.508, 1.939, 8.001], [8.569, 0.456, 6.478], [1.901, 7.003, 8.131], [0.034, 8.099, 11.754], [5.689, 4.797, 7.394], [3.549, 3.925, 14.021], [2.621, 10.382, 6.084], [6.006, 6.187, 8.166], [9.541, 4.578, 6.488], [8.461, 1.982, 6.994], [3.475, 7.139, 10.447], [5.767, 6.035, 9.758], [9.081, 8.185, 11.049], [9.264, 9.726, 7.268], [3.415, 3.765, 12.408], [4.016, 4.961, 15.189], [1.624, 3.633, 7.094], [1.134, 8.073, 10.565], [0.482, 0.344, 11.785], [5.227, 0.574, 5.832], [5.576, 7.452, 11.962], [0.638, 4.596, 6.229], [1.86, 3.861, 11.915], [5.017, 7.252, 7.445], [9.727, 0.181, 10.721], [2.157, 7.37, 9.573], [9.304, 4.631, 8.122], [4.519, 5.859, 5.296], [5.155, 7.275, 5.819], [0.322, 10.137, 7.313], [6.75, 8.929, 13.536], [1.449, 10.407, 15.991], [6.736, 7.377, 5.435], [9.144, 6.008, 18.004], [4.384, 8.617, 5.397], [4.37, 9.854, 7.943], [0.129, 6.737, 12.579], [9.976, 3.546, 10.622], [0.307, 3.356, 12.02], [8.979, 3.137, 5.972], [5.098, 5.957, 14.541], [10.008, 3.449, 9.007], [3.956, 2.286, 12.069], [10.076, 4.249, 13.15], [3.71, 2.745, 25.264], [5.468, 3.042, 21.936], [8.953, 1.334, 24.779], [3.712, 1.373, 26.739], [1.962, 3.863, 24.962], [1.908, 3.034, 21.122], [0.211, 2.748, 25.26], [3.335, 5.374, 21.8], [5.354, 6.63, 22.59], [3.82, 2.794, 23.094], [5.458, 1.334, 24.778], [3.707, 6.632, 26.71], [3.167, 6.104, 19.388], [5.731, 1.549, 18.244], [3.664, 7.681, 23.109], [1.965, 9.12, 24.95], [4.914, 9.986, 21.882], [8.793, 4.057, 21.864], [7.21, 4.193, 26.783], [1.257, 0.303, 21.353], [3.706, 4.19, 26.785], [0.213, 8.003, 25.231], [5.458, 5.341, 26.348], [8.958, 3.86, 24.968], [7.083, 4.277, 18.272], [3.716, 9.429, 26.769], [8.963, 0.078, 26.356], [10.426, 6.902, 19.48], [5.458, 3.861, 24.973], [0.212, 4.193, 26.777], [7.213, 7.999, 25.235], [4.198, 2.903, 17.946], [0.209, 6.633, 26.702], [5.456, 6.588, 24.756], [1.356, 7.594, 20.832], [8.83, 5.74, 22.756], [5.467, 9.117, 24.953], [1.962, 6.592, 24.752], [7.056, 2.408, 23.096], [6.871, 10.092, 22.539], [7.207, 1.375, 26.74], [0.214, 9.43, 26.769], [0.212, 1.374, 26.73], [7.734, 8.5, 21.185], [3.714, 8.0, 25.232], [7.207, 6.633, 26.711], [8.395, 0.933, 22.771], [3.41, 0.033, 22.918], [7.168, 7.234, 16.012], [0.215, 2.288, 23.068], [8.954, 6.589, 24.753], [7.217, 9.43, 26.774], [6.167, 4.928, 22.151], [3.115, 1.246, 18.827], [8.89, 6.735, 21.04], [1.962, 5.341, 26.341], [9.713, 8.775, 19.948], [7.207, 2.747, 25.266], [0.598, 8.201, 23.099], [10.282, 3.106, 21.148], [8.96, 5.341, 26.343], [9.202, 9.56, 22.275], [4.561, 4.226, 16.529], [5.465, 0.079, 26.357], [1.966, 1.336, 24.777], [2.206, 1.602, 22.661], [8.962, 9.118, 24.951], [1.965, 0.079, 26.355], [5.171, 1.218, 21.04], [1.883, 6.596, 22.623], [6.638, 7.028, 14.057], [2.46, 3.781, 18.492], [3.523, 1.777, 16.344], [0.377, 9.214, 21.439], [8.364, 1.408, 18.285], [3.721, 9.388, 20.229], [2.694, 5.825, 15.602], [5.721, 8.053, 21.219], [0.865, 5.115, 20.222], [7.081, 1.33, 19.349], [0.313, 9.445, 12.643], [2.926, 0.663, 13.763], [7.304, 7.362, 23.035], [4.655, 10.01, 12.358], [1.367, 9.593, 18.76], [9.259, 8.765, 17.14], [4.395, 3.666, 20.013], [2.247, 1.194, 15.256], [7.636, 8.384, 17.302], [9.112, 1.472, 21.027], [8.715, 4.275, 17.845], [8.152, 6.048, 13.379], [2.705, 4.633, 20.055], [1.134, 2.421, 15.01], [8.708, 3.631, 16.302], [0.562, 4.375, 17.049], [7.021, 2.765, 20.298], [0.987, 5.922, 16.386], [7.124, 10.188, 19.967], [6.769, 9.789, 17.042], [2.994, 10.012, 18.773], [0.28, 5.471, 22.887], [1.052, 7.076, 17.856], [3.78, 9.371, 17.436], [9.608, 3.451, 19.105], [10.164, 6.185, 15.04]]}, "run_times": ["melt and quench of 2 cells with the learned potential PET-MAD, 64 runs (178 atoms): 2,289 to 5,426 s each on 4 vCPUs (AMD EPYC, Intel Xeon).", "r²SCAN relaxation, 127 runs (178 atoms): 216 to 880 s each on 16 vCPUs (AMD EPYC, Intel Xeon).", "HSE06 single point, 4 runs (178 atoms): 954 to 1,669 s each on 16 vCPUs (AMD EPYC, Intel Xeon)."]}